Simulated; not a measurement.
{"formula": "Al2Ge2O7", "space_group": "C2/c", "property": "dielectric response", "method": {"name": "r²SCAN perturbation theory, at 0 K", "program": "dft", "known_error": "In our tests against measurements, in r²SCAN, electronic permittivities of main-group and closed-shell compounds were typically 4% too high (65 crystals), and static ones under 20 were 4% off (85, mostly measured at room temperature)."}, "notes": ["The indices and the reflectance, at normal incidence, hold well below the gap and above the vibrations, and the polarisability is by Clausius and Mossotti's relation. A single permittivity is a mean over directions, and the single index and the reflectance follow from the mean electronic permittivity. The principal indices are listed lowest first, and the birefringence is their spread.", "Tensors have x along a and y in the plane of a and b, and a Born tensor is that of the atom at its site's listed position, with a row for each direction of the field. An element's sites are numbered in the structure's order.", "The listed frequencies are harmonic, at Γ and transverse, with each degenerate set given once. Stability away from Γ wasn't calculated.", "The remaining notes are on the crystal's structure and ground state.", "The gap in r²SCAN is typically 20 to 30% too narrow, by our tests."], "structure": {"cell": {"a": 7.159, "b": 7.741, "c": 9.715, "beta": 110.49}, "sites": [["Al", "8f", 0.1707, 0.0769, 0.4788], ["Ge", "8f", 0.2407, 0.2517, 0.7946], ["O", "4e", 0, 0.6659, 0.25], ["O", "8f", 0.1008, 0.0831, 0.1026], ["O", "8f", 0.2111, 0.2723, 0.3714], ["O", "8f", 0.2133, 0.4313, 0.1014]], "relaxed_in": "r²SCAN", "starting_structure": "a measured one from the Crystallography Open Database"}, "values": {"static_permittivity": 7.4, "electronic_permittivity": 2.96, "ionic_permittivity": 4.44, "refractive_index": 1.72, "principal_refractive_indices": [1.71, 1.719, 1.733], "birefringence": 0.022, "reflectance_below_the_gap": 0.07, "electronic_polarisability_Å3_per_formula_unit": 11.9, "static_permittivity_tensor": [[6.23, 0, -0.68], [0, 7.07, 0], [-0.68, 0, 8.92]], "electronic_permittivity_tensor": [[2.93, 0, -0.02], [0, 2.96, 0], [-0.02, 0, 3.0]], "born_charges_e": [{"site": "Al", "mean": 2.96, "tensor": [[2.71, 0.23, -0.21], [-0.06, 3.13, -0.09], [-0.23, 0, 3.04]]}, {"site": "Ge", "mean": 3.41, "tensor": [[3.55, 0.07, 0.01], [0.31, 3.31, -0.02], [0.01, -0.01, 3.36]]}, {"site": "O1", "mean": -1.73, "tensor": [[-2.78, 0, -0.46], [0, -1.18, 0], [-0.42, 0, -1.23]]}, {"site": "O2", "mean": -1.89, "tensor": [[-1.93, -0.17, -0.29], [-0.25, -1.92, -0.54], [-0.21, -0.54, -1.83]]}, {"site": "O3", "mean": -1.88, "tensor": [[-1.54, -0.27, 0.53], [-0.22, -1.8, -0.17], [0.36, -0.14, -2.31]]}, {"site": "O4", "mean": -1.73, "tensor": [[-1.4, -0.21, 0.19], [-0.38, -2.14, 0.43], [0.29, 0.47, -1.65]]}], "infrared_active_frequencies_cm-1": [106, 130, 162, 167, 225, 226, 239, 264, 266, 291, 332, 337, 384, 419, 472, 499, 524, 525, 531, 549, 567, 646, 664, 728, 733, 746, 821, 910, 958, 981], "permittivity_that_each_adds": [0.02, 0.02, 0.03, 0.01, 0.4, 0.2, 0.98, 0.0, 0.34, 0.29, 0.02, 0.09, 0.04, 0.03, 0.01, 0.17, 0.23, 0.0, 0.29, 0.22, 0.19, 0.0, 0.01, 0.3, 0.11, 0.2, 0.04, 0.06, 0.06, 0.07], "other_optical_frequencies_cm-1": [105, 119, 132, 136, 174, 212, 225, 257, 281, 308, 311, 319, 331, 353, 372, 378, 399, 434, 477, 493, 513, 530, 580, 580, 635, 642, 847, 848, 875, 880, 935, 955, 981], "highest_polar_longitudinal_frequency_cm-1": 1037}, "ground_state": {"method": "r²SCAN", "program": "dft", "energy_above_hull_meV_per_atom": 28, "magnetic_order": "none"}, "notes_on_the_results": {"notes": ["Of the 4.44 that the ions add to the mean permittivity, 0.98 comes from the vibration at 239 cm⁻¹ (kinetic energy 65% O, 18% Al and 17% Ge) and 0.40 from that at 225 cm⁻¹ (56% O, 32% Ge and 12% Al). The polar vibrations' mean frequency, weighted by what each adds and taken over inverse squares, is 314 cm⁻¹. That leaves out those under 225 cm⁻¹, which together add only 0.08.", "The lowest optical vibration's kinetic energy is 61% O and 39% Ge, and the highest one's 84% O and 12% Al.", "The structure's symmetry forbids piezoelectricity."]}, "run_times": {"this_property": ["r²SCAN DFPT Γ-point phonons, permittivity and Born charges with their ground state (22 atoms, 45 k-points, 96-point k-mesh for the field's response in a reduced basis): 4.6 min on 16 vCPUs (AMD EPYC)."]}}